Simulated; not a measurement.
{"formula": "Na3Cr3TiO8", "space_group": "R-3m", "property": "magnetic ground state among collinear orders", "method": {"name": "r²SCAN+U (U = 1 eV on Cr and 1.4 eV on Ti)", "program": "dft", "known_error": "On oxides and halides with a U in our tests, it told rightly whether a magnet has a net moment or is an antiferromagnet in 158 of 184, missed measured ordered moments by 0.3 μB on average, and gave an order to 10 of 11 that really have none. Its competing phases and elements may have used any of our builds. Put on one zero, their energies agreed within 0.13 meV per atom in nine of ten, but about one magnetic run in fifty ended in another state."}, "notes": ["The moments are spins alone, and a site's is that within a sphere whose radius is about 0.4 of its atom's shortest bond.", "In our tests on oxides, the gap in r²SCAN with a U missed measured ones by 0.5 eV on average, and was about as often too wide as too narrow."], "caution": "Some of these results are doubtful; see the notes after them.", "values": {"magnetic_order": "antiferromagnetic", "kind_of_order_is_decided_in_this_method": true, "net_moment_μB_per_formula_unit": 0.0, "site_moments_μB": {"Cr": [2.44, -2.44]}, "list_of_orders": [{"order": "the ground state's order (spins opposed in 2/3 of the Cr–Cr pairs at 2.97 Å, 1/3 at 5.14 Å and 1/3 at 5.67 Å)", "energy_meV_per_magnetic_atom": -13.7}, {"order": "spins opposed in 2/3 of the Cr–Cr pairs at 2.97 Å, 1/3 at 5.14 Å and 2/3 at 5.67 Å", "energy_meV_per_magnetic_atom": -13.7}, {"order": "spins opposed in 2/3 of the Cr–Cr pairs at 2.97 Å, 2/3 at 5.14 Å and 1/3 at 5.67 Å", "energy_meV_per_magnetic_atom": -11.8}, {"order": "spins opposed in 2/3 of the Cr–Cr pairs at 2.97 Å, 2/3 at 5.14 Å and 2/3 at 5.67 Å", "energy_meV_per_magnetic_atom": -11.6}, {"order": "parallel spins", "energy_meV_per_magnetic_atom": 0}]}, "structure": {"cell": {"a": 5.914, "c": 16.247}, "sites": [["Na", "9d", 0.5, 0, 0.5], ["Cr", "9e", 0.5, 0, 0], ["Ti", "3a", 0, 0, 0], ["O", "6c", 0, 0, 0.2682], ["O", "18h", 0.1629, 0.8371, 0.0639]], "relaxed_in": "r²SCAN+U (U = 1 eV on Cr and 1.4 eV on Ti)", "starting_structure": "a calculated one, made by putting other elements into a structure from the Materials Project or the Crystallography Open Database and relaxing it with the learned potential PET-OMat"}, "ground_state": {"method": "r²SCAN+U", "program": "dft", "energy_above_hull_meV_per_atom": 12}, "notes_on_the_results": {"notes": ["By their coarse meshes of k-points, the list's energies can be several meV off.", "Spins are opposed in 2/3 of the Cr–Cr pairs at 2.96 Å. The spins form (110) layers 1.5 Å apart, two up and two down.", "This is the lowest state found from eight collinear starts. The list's distances and energies, per Cr, are from rougher runs with fewer k-points, on the structure relaxed from parallel spins. With the two compared states relaxed and with the full k-points, this state lies 17.3 meV per Cr below parallel spins. The list leaves out further states, from −7.5 up.", "In its magnetic order, a distortion shifts atoms by up to 0.02 Å, which is averaged out in the structure that is given."]}}